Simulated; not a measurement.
{"material": "amorphous SiO₂/largely crystalline HfO₂ with an oxide layer of 50% Ce and 50% Gd, at 10.9×10¹⁴ cations/cm²", "family": "thinner and thicker dipole layers between amorphous silica and largely crystalline hafnia", "design": {"dopant": "Ce", "codopant": "Gd", "share": 50, "cations": 12}, "added_cations_1e14_per_cm2": {"Ce": 5.44, "Gd": 5.44}, "method": "Learned potentials made this structure. NEP89 quenched the two films, and PET-MAD relaxed them, and then, with every mass set to 25 u, melted the middle of the stack at 5000 K, held it at 3200 K for 4.5 ps, cooled it to 1400 K in 9 ps and then to 100 K, and relaxed it. r²SCAN in VASP at 420 eV (PAW, Γ point, dipole correction) then relaxed it for up to 12 steps, towards 0.12 eV/Å. Atoms tagged 0 stayed where the potentials put them, and those tagged 2 moved as one body. A threshold shift is the vacuum step of a blank, which is the same stack with a layer of HfO₂, less this stack's. The learned potential is poor for open 4f shells, so it melted Y in place of Gd, and only the DFT relaxation tells the two apart. There Gd is trivalent, with its 4f electrons held in the core, so their levels are left out of the gap. Our DFT code has no PAW file of Eu, Gd or Yb with 4f in the core, so VASP calculated these cells. The undoped ones are our DFT code's. The blank's layer has as many cations as this one. What HSE06 adds to the blank is taken from a blank with eight. No cell was tested for whether bonds still join the silica to the hafnia.", "check_against_measurements": "At this dose the method failed its check. With La, Al and Y, mean shifts from the blank were 0.37 V off, where predicting no shift gives 0.29, though the three came out in the measured order. From the stack with no layer, which wasn't the check's zero, they were 0.20 V off. The measured values were interpolated or scaled from other doses, and the other elements and quantities are unchecked at this one. No measured shift was compared for Ce. Measured with Gd alone, in other stacks: about −0.35 V from a cap of unknown dose, though +0.11 V without the gate's silicon overlayer (Caraveo-Frescas et al., Applied Physics Letters, 2012).", "limits": "There is no silicon channel, gate metal or fixed charge, and the layer was put at the interface by hand. The potentials have no explicit long-range electrostatics. PET-MAD's energies favour large dipoles more than r²SCAN's do, so it probably exaggerates differences between layers. The slab's free faces can set its gap. The melt's height is fixed by an assumed volume for each oxide, which the added thickness mostly repeats.", "note": "This is one small glass. Its step scatters from glass to glass by 0.6 to 1.2 V, depending on the layer, so only the mean of many is a prediction. A state's shares are of its weight inside VASP's PAW spheres, and another division would give other shares.", "zero_of_the_shifts": "The blank only adds HfO₂ to HfO₂, which should shift nothing, yet its vacuum step lies 0.41 ± 0.05 V from that of the stack with no layer, for an unknown cause. So the zero of these shifts is unsure by about that much, and those from the blank were mostly more negative than the measured ones.", "threshold_shift_of_all_cells_V": {"mean": -0.702, "standard_error": 0.07, "cells": 125, "mean_from_the_stack_with_no_layer": -0.285}, "r2SCAN": {"vacuum_step_hafnia_less_silica_eV": -1.94, "slab_gap_eV": 1.716, "highest_filled_state_shares": {"O": 0.97, "Si": 0.01, "Hf": 0.0, "Ce": 0.0, "Gd": 0.02}, "lowest_empty_state_shares": {"O": 0.0, "Si": 0.0, "Hf": 0.0, "Ce": 0.99, "Gd": 0.0}, "threshold_shift_V": 0.184, "largest_force_left_eV_per_angstrom": 0.21, "dopants": {"Ce": {"effective_coordination_number": 5.1, "oxygen_bond_angstrom": 2.212, "share_of_its_oxygens_on_Si": 0.19, "share_of_its_oxygens_on_Hf": 0.62}, "Gd": {"effective_coordination_number": 5.19, "oxygen_bond_angstrom": 2.292, "share_of_its_oxygens_on_Si": 0.48, "share_of_its_oxygens_on_Hf": 0.24}}, "Si_O_Si_bridges": 42, "oxygens_on_one_Si": 13, "O_O_bonds": 0}, "structure_from_the_learned_potentials": {"cell_angstrom": [10.5, 10.5, 31.0], "elements": "O O O O O O O O O Si O O Si Si O Si Si Si O O O O O O O Si O O O O O Si O O O O O O O O O O Si Si Si O Si O O O Si O O O Si Si O O Si Si Si O Si O Si Si O O Si O Si Si O Hf O O Hf Hf Hf O O Hf Hf O O O O Hf O O O O Hf Hf Hf Hf Hf O O O O Hf Hf O O O Hf O Hf O O O Hf Hf O O Hf O O Hf O Hf O O O Hf Hf O O O O O O Hf O O O O O O O O O O Ce O O Ce Ce Gd Gd O Ce O O Ce O O Gd O O O Gd O Gd O Ce O O O O O Gd O O O O", "tags": "011011101101010001010010001001110010000111001101111111010001000001001111211122121221111211221111112221122222122211212222221212211111221222121111111111111111111111111111111111111", "positions_angstrom": [[2.528, 2.356, 7.87], [2.453, 8.367, 11.112], [7.588, 1.76, 12.948], [9.384, 2.866, 5.598], [1.635, 3.99, 12.32], [7.973, 6.836, 11.583], [4.246, 7.73, 18.614], [5.701, 1.542, 8.256], [2.738, 1.732, 12.379], [1.661, 7.448, 10.079], [9.777, 0.232, 5.867], [6.718, 4.737, 17.807], [1.121, 2.605, 8.644], [7.678, 4.257, 16.553], [4.651, 5.591, 5.328], [5.046, 5.304, 8.482], [5.757, 1.38, 6.643], [10.001, 9.365, 9.823], [10.267, 6.33, 7.683], [8.697, 9.364, 10.821], [6.161, 8.542, 7.985], [0.676, 4.146, 8.488], [4.318, 1.919, 10.476], [8.3, 8.687, 6.316], [2.06, 7.514, 8.468], [2.782, 2.344, 6.252], [4.788, 0.302, 12.245], [6.246, 7.569, 5.542], [6.214, 5.723, 7.45], [0.529, 10.322, 10.607], [3.799, 10.398, 17.793], [8.801, 5.471, 11.456], [2.756, 3.814, 5.564], [6.211, 10.37, 6.168], [7.009, 2.257, 10.384], [10.495, 1.789, 7.803], [9.468, 9.701, 8.322], [2.093, 6.323, 6.159], [4.251, 1.66, 6.03], [4.157, 9.386, 9.277], [1.402, 2.281, 10.2], [6.194, 8.489, 10.664], [6.706, 8.83, 6.488], [8.045, 3.649, 6.184], [4.424, 1.91, 12.308], [5.08, 2.198, 16.564], [3.29, 5.213, 6.146], [7.598, 9.081, 12.975], [10.104, 5.539, 12.41], [4.823, 6.678, 9.348], [5.243, 3.084, 15.214], [5.474, 4.027, 9.336], [9.177, 5.184, 9.922], [1.913, 6.426, 13.334], [1.117, 7.121, 7.197], [7.031, 2.858, 11.891], [1.428, 1.684, 5.603], [7.371, 4.934, 5.356], [9.78, 4.975, 8.449], [1.406, 2.497, 11.828], [6.162, 5.963, 5.845], [6.855, 2.518, 6.207], [9.676, 9.382, 6.751], [8.59, 4.231, 7.624], [10.389, 1.69, 6.171], [5.281, 8.268, 9.311], [3.717, 4.89, 7.676], [0.492, 8.458, 6.506], [7.547, 8.396, 11.509], [0.064, 7.856, 9.984], [5.582, 2.429, 9.589], [1.245, 5.552, 12.21], [3.392, 9.039, 25.672], [0.093, 2.895, 18.484], [9.002, 8.421, 20.778], [6.674, 10.401, 16.069], [1.643, 2.638, 25.242], [1.644, 7.887, 25.24], [3.23, 3.964, 20.316], [6.895, 6.598, 25.608], [1.086, 9.286, 17.45], [3.392, 5.223, 24.142], [5.143, 7.886, 25.24], [1.363, 2.922, 20.172], [8.692, 3.062, 16.996], [1.27, 7.976, 19.988], [6.967, 5.313, 21.998], [10.396, 10.473, 24.141], [10.356, 0.753, 21.954], [6.6, 7.754, 21.449], [10.391, 3.789, 25.666], [5.142, 9.353, 23.852], [1.772, 1.416, 21.517], [7.042, 4.01, 19.903], [5.12, 6.425, 21.56], [8.558, 6.636, 21.499], [3.594, 1.921, 17.846], [6.596, 2.35, 18.826], [10.394, 6.599, 25.608], [3.394, 1.349, 25.614], [1.644, 4.102, 23.85], [7.11, 9.347, 20.389], [5.044, 1.375, 21.494], [8.645, 9.357, 23.848], [1.645, 1.376, 23.66], [8.646, 6.628, 23.654], [8.643, 2.636, 25.235], [10.394, 9.04, 25.666], [8.523, 1.582, 21.475], [6.89, 3.787, 25.661], [5.14, 1.374, 23.654], [6.894, 1.347, 25.605], [7.863, 6.792, 17.809], [1.758, 6.66, 21.448], [5.143, 6.625, 23.657], [3.454, 3.988, 18.199], [5.141, 2.637, 25.235], [8.642, 4.106, 23.847], [8.649, 1.377, 23.652], [10.392, 5.222, 24.14], [1.646, 6.624, 23.657], [6.893, 10.471, 24.139], [10.39, 5.838, 21.915], [3.393, 3.79, 25.668], [4.053, 2.026, 19.77], [6.892, 5.222, 24.14], [3.393, 10.472, 24.146], [8.982, 3.058, 20.089], [2.092, 5.585, 19.829], [5.315, 10.253, 20.172], [3.332, 5.324, 22.033], [3.408, 2.704, 21.953], [1.646, 9.351, 23.848], [8.644, 7.889, 25.236], [6.972, 0.201, 22.045], [3.393, 6.598, 25.612], [10.393, 1.348, 25.612], [5.141, 4.104, 23.846], [3.572, 7.765, 21.429], [6.894, 9.038, 25.665], [6.679, 2.672, 21.436], [1.604, 0.181, 19.928], [8.065, 5.866, 19.655], [4.467, 4.475, 15.37], [7.59, 1.094, 17.626], [5.134, 4.964, 20.11], [4.794, 1.99, 14.081], [4.394, 5.649, 17.205], [10.325, 9.506, 19.066], [3.016, 10.387, 10.678], [2.53, 8.05, 14.472], [1.623, 5.937, 10.674], [3.309, 9.281, 19.788], [0.299, 4.66, 17.906], [0.057, 1.871, 12.456], [9.352, 2.829, 14.235], [9.303, 0.725, 14.722], [1.022, 9.613, 14.17], [9.9, 10.247, 12.8], [0.484, 2.683, 15.168], [9.66, 7.557, 17.948], [8.454, 5.611, 16.203], [1.135, 6.605, 17.994], [9.802, 0.884, 17.756], [0.661, 0.49, 15.977], [8.384, 0.372, 19.866], [5.191, 8.968, 16.872], [3.361, 0.122, 21.979], [7.982, 4.182, 12.071], [6.11, 7.019, 16.656], [2.738, 6.863, 16.404], [7.177, 8.738, 18.438], [6.147, 10.442, 13.896], [6.891, 3.522, 15.273], [4.506, 9.065, 14.824], [5.474, 3.23, 12.195], [1.664, 1.956, 17.459]]}, "structure_after_r2SCAN": {"cell_angstrom": [10.5, 10.5, 31.0], "elements": "O O O O O O O O O Si O O Si Si O Si Si Si O O O O O O O Si O O O O O Si O O O O O O O O O O Si Si Si O Si O O O Si O O O Si Si O O Si Si Si O Si O Si Si O O Si O Si Si O Hf O O Hf Hf Hf O O Hf Hf O O O O Hf O O O O Hf Hf Hf Hf Hf O O O O Hf Hf O O O Hf O Hf O O O Hf Hf O O Hf O O Hf O Hf O O O Hf Hf O O O O O O Hf O O O O O O O O O O Ce O O Ce Ce Gd Gd O Ce O O Ce O O Gd O O O Gd O Gd O Ce O O O O O Gd O O O O", "tags": "011011101101010001010010001001110010000111001101111111010001000001001111211122121221111211221111112221122222122211212222221212211111221222121111111111111111111111111111111111111", "positions_angstrom": [[2.528, 2.356, 7.87], [2.389, 8.327, 11.152], [7.475, 1.729, 12.952], [9.384, 2.866, 5.598], [1.139, 3.928, 12.248], [7.661, 6.75, 11.457], [3.484, 7.765, 18.432], [5.701, 1.542, 8.256], [2.604, 1.807, 12.327], [1.625, 7.414, 10.066], [9.777, 0.232, 5.867], [6.227, 4.753, 17.698], [1.121, 2.605, 8.644], [7.241, 4.305, 16.472], [4.651, 5.591, 5.328], [5.046, 5.304, 8.482], [5.757, 1.38, 6.643], [9.917, 9.306, 9.829], [10.267, 6.33, 7.683], [8.573, 9.229, 10.769], [6.161, 8.542, 7.985], [0.676, 4.146, 8.488], [4.243, 1.952, 10.431], [8.3, 8.687, 6.316], [2.06, 7.514, 8.468], [2.782, 2.344, 6.252], [4.625, 0.303, 12.178], [6.246, 7.569, 5.542], [6.214, 5.723, 7.45], [0.405, 10.258, 10.662], [3.153, 10.494, 17.584], [8.661, 5.495, 11.404], [2.756, 3.814, 5.564], [6.211, 10.37, 6.168], [6.957, 2.223, 10.396], [10.495, 1.789, 7.803], [9.468, 9.701, 8.322], [2.093, 6.323, 6.159], [4.251, 1.66, 6.03], [4.017, 9.36, 9.15], [1.291, 2.184, 10.184], [6.006, 8.57, 10.641], [6.706, 8.83, 6.488], [8.045, 3.649, 6.184], [4.288, 1.93, 12.236], [4.574, 2.245, 16.47], [3.29, 5.213, 6.146], [7.424, 9.011, 12.928], [9.944, 5.83, 12.328], [4.788, 6.68, 9.328], [4.87, 3.095, 15.124], [5.485, 4.035, 9.341], [9.14, 5.163, 9.912], [1.858, 6.237, 13.266], [1.117, 7.121, 7.197], [6.958, 2.845, 11.891], [1.428, 1.684, 5.603], [7.371, 4.934, 5.356], [9.78, 4.975, 8.449], [1.184, 2.406, 11.809], [6.162, 5.963, 5.845], [6.855, 2.518, 6.207], [9.676, 9.382, 6.751], [8.59, 4.231, 7.624], [10.389, 1.69, 6.171], [5.184, 8.283, 9.246], [3.717, 4.89, 7.676], [0.492, 8.458, 6.506], [7.361, 8.345, 11.45], [0.029, 7.816, 9.958], [5.548, 2.432, 9.576], [1.057, 5.526, 12.124], [2.658, 9.083, 25.568], [-0.467, 2.974, 18.412], [8.266, 8.48, 20.766], [6.27, 10.45, 16.122], [0.909, 2.683, 25.138], [0.91, 7.932, 25.135], [2.562, 4.013, 20.214], [6.161, 6.642, 25.504], [0.659, 9.176, 17.653], [2.658, 5.268, 24.037], [4.409, 7.931, 25.136], [0.694, 3.02, 20.15], [8.29, 3.137, 16.946], [0.54, 8.026, 20.032], [6.268, 5.342, 21.906], [9.663, 10.518, 24.037], [9.629, 0.812, 21.842], [5.876, 7.763, 21.34], [9.657, 3.833, 25.561], [4.408, 9.398, 23.748], [1.073, 1.48, 21.445], [6.368, 4.064, 19.842], [4.393, 6.459, 21.47], [7.848, 6.675, 21.431], [3.076, 2.02, 17.748], [5.908, 2.44, 18.732], [9.66, 6.644, 25.504], [2.66, 1.393, 25.51], [0.91, 4.147, 23.746], [6.364, 9.374, 20.324], [4.328, 1.392, 21.394], [7.911, 9.402, 23.744], [0.911, 1.42, 23.556], [7.912, 6.673, 23.55], [7.909, 2.681, 25.13], [9.66, 9.085, 25.562], [7.798, 1.609, 21.372], [6.156, 3.832, 25.557], [4.406, 1.419, 23.55], [6.16, 1.392, 25.501], [7.286, 6.814, 17.756], [1.065, 6.67, 21.366], [4.409, 6.67, 23.552], [2.871, 4.056, 18.099], [4.407, 2.682, 25.131], [7.908, 4.15, 23.743], [7.915, 1.422, 23.548], [9.659, 5.267, 24.036], [0.912, 6.669, 23.552], [6.159, 10.515, 24.035], [9.67, 5.87, 21.839], [2.659, 3.834, 25.563], [3.368, 2.06, 19.682], [6.158, 5.267, 24.035], [2.659, 10.516, 24.041], [8.287, 3.061, 19.986], [1.454, 5.646, 19.741], [4.606, 10.283, 20.017], [2.639, 5.339, 21.946], [2.737, 2.744, 21.848], [0.912, 9.396, 23.744], [7.91, 7.934, 25.132], [6.235, 0.227, 21.948], [2.659, 6.642, 25.507], [9.66, 1.392, 25.507], [4.407, 4.148, 23.741], [2.876, 7.776, 21.273], [6.16, 9.083, 25.561], [5.97, 2.691, 21.323], [0.88, 0.233, 19.898], [7.433, 5.898, 19.593], [4.097, 4.5, 15.208], [7.085, 1.24, 17.594], [4.476, 5.027, 20.004], [4.556, 1.983, 13.984], [3.843, 5.675, 17.026], [9.614, 9.513, 19.125], [2.893, 10.389, 10.587], [2.362, 8.041, 14.173], [1.564, 5.888, 10.618], [2.542, 9.327, 19.62], [-0.247, 4.73, 17.818], [-0.128, 1.733, 12.46], [9.18, 2.737, 14.266], [9.006, 0.666, 14.786], [0.732, 9.508, 14.202], [9.65, 10.154, 12.807], [0.347, 2.52, 15.137], [9.052, 7.641, 17.887], [7.942, 5.698, 16.126], [0.617, 6.734, 17.875], [9.273, 0.867, 17.755], [0.346, 0.354, 16.076], [7.64, 0.397, 19.776], [4.681, 9.055, 16.872], [2.652, 0.173, 21.889], [7.959, 4.146, 12.062], [5.535, 7.058, 16.632], [2.271, 6.904, 16.187], [6.546, 8.7, 18.418], [5.955, 10.391, 13.873], [6.511, 3.479, 15.232], [4.302, 9.042, 14.752], [5.401, 3.227, 12.171], [1.12, 2.018, 17.534]]}, "run_times": ["melt and quench of 2 cells with the learned potential PET-MAD, 64 runs (177 atoms): 2,506 to 5,642 s each on 4 vCPUs (AMD EPYC, Intel Xeon).", "r²SCAN relaxation in VASP, 128 runs (177 atoms): 2,319 to 20,330 s each on 16 vCPUs (AMD EPYC, Intel Xeon).", "HSE06 single point in VASP, 4 runs (177 atoms): 1,984 to 5,320 s each on 16 vCPUs (AMD EPYC)."]}